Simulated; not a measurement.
{"formula": "C9H20Br5N", "space_group": "I-4", "property": "Bader charges", "method": {"name": "r²SCAN+rVV10, with Bader's analysis of the density", "program": "our DFT code", "known_error": "In our tests on over 100 crystals, our DFT code's and VASP's mean charges of an element differed by 0.01 e in the median, and by about 0.3 e at most, in perchlorates, where our DFT code's match a calculation with all the electrons."}, "notes": ["Sites are numbered by element in the order of the structure's list, and are given only where an element's atoms differ by 0.05 e or more.", "A Bader charge is not an oxidation state: in a salt it's usually smaller, and in an alloy it also counts how the atoms share the space.", "Our own script averages the atoms' charges, and gives any maximum of the density on a bond between two like atoms of a non-metal or metalloid to those atoms.", "The remaining notes are on the crystal's structure and ground state.", "In a crystal of molecules, the gap in r²SCAN+rVV10 was typically 35 to 45% narrower than by G₀W₀ in our tests."], "structure": {"cell": {"a": 8.029, "c": 12.366}, "sites": [["C", "2a", 0, 0, 0], ["C", "8g", 0.0174, 0.2208, 0.649], ["C", "8g", 0.109, 0.1116, 0.5689], ["H", "8g", 0.0306, 0.8021, 0.39], ["H", "8g", 0.0566, 0.8503, 0.7068], ["H", "8g", 0.0619, 0.6868, 0.6097], ["H", "8g", 0.1124, 0.2878, 0.6949], ["H", "8g", 0.1782, 0.1886, 0.5122], ["N", "2b", 0, 0, 0.5], ["Br", "2c", 0, 0.5, 0.25], ["Br", "8g", 0.0116, 0.8015, 0.0928]], "relaxed_in": "r²SCAN+rVV10", "starting_structure": "a measured one from the Crystallography Open Database"}, "values": {"mean_charges_e": {"C": 0.09, "H": 0.05, "N": -1.0, "Br": -0.14}, "charges_of_unlike_sites_e": {"C1": -0.1, "C2": -0.03, "C3": 0.25, "Br1": -0.58, "Br2": -0.03}, "mean_basin_volumes_Å3": {"C": 8.8, "H": 6.5, "N": 7.2, "Br": 34.6}}, "ground_state": {"method": "r²SCAN+rVV10", "program": "our DFT code", "energy_above_hull_meV_per_atom": 114, "magnetic_order": "none"}, "notes_on_the_results": {"notes": ["The basins leave out 2% of the cell, where the density is under 0.001 electrons per bohr³."]}, "run_times": {"this_property": ["Our DFT code, r²SCAN+rVV10 single point with Bader charges (35 atoms, 5×5×5 k-mesh): 16 s on 16 vCPUs (AMD EPYC)."]}}